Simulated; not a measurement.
{"formula": "Ba3AlN3", "space_group": "P2_1/c", "property": "band gap under pressure", "method": {"name": "r²SCAN, from cells of slightly less and more volume with the shape and atoms relaxed, at 0 K", "program": "dft", "known_error": "In our tests of r²SCAN on nine mostly stiff crystals without moments, the gap's dE/d ln V was on average 1.0 eV from the measured one and its dE/dP 7 meV per GPa, though a soft crystal's error per GPa can be many times that."}, "notes": ["The remaining notes are on the crystal's structure and ground state.", "The gap in r²SCAN is typically 20 to 30% too narrow, by our tests."], "caution": "The crystal's structure or ground state is in some doubt; see the notes after the results.", "values": {"gap_slope_with_pressure_meV_per_GPa": -18.0, "gap_slope_with_log_volume_eV": 1.12, "least_direct_gap_slope_with_log_volume_eV": 1.27, "hydrostatic_bulk_modulus_GPa": 61.8}, "structure": {"cell": {"a": 7.757, "b": 6.687, "c": 10.675, "beta": 95.62}, "sites": [["Ba", "4e", 0.0371, 0.1402, 0.1577], ["Ba", "4e", 0.3438, 0.1808, 0.9387], ["Ba", "4e", 0.3694, 0.679, 0.7948], ["Al", "4e", 0.1467, 0.5828, 0.0656], ["N", "4e", 0.1025, 0.0507, 0.4052], ["N", "4e", 0.238, 0.6502, 0.5461], ["N", "4e", 0.2902, 0.054, 0.6976]], "relaxed_in": "r²SCAN", "starting_structure": "a calculated one from the Alexandria database"}, "ground_state": {"method": "r²SCAN", "program": "dft", "energy_above_hull_meV_per_atom": 57, "band_gap_eV": 1.55, "magnetic_order": "none"}, "notes_on_the_results": {"notes": ["With 2% less and more volume (steps of 0.02 in ln V), and the shape and atoms relaxed, the pressure changes by +1.32 and −1.15 GPa, which is a bulk modulus of 61.8 GPa. Each 1% of volume changes a by 0.41%, b by 0.39% and c by 0.22%, and the angles too.", "The r²SCAN gap changes by −21 meV when squeezed and by +24 meV when stretched, so dE/d ln V is 1.12 eV and dE/dP is −18.0 meV per GPa.", "The least direct gap changes by −25 meV when squeezed and by +26 meV when stretched, so its dE/d ln V is 1.27 eV and its dE/dP is −20.5 meV per GPa.", "The remaining notes are on the crystal's structure and ground state.", "Learned potentials relaxed some other structures of this formula and put them higher, and DFT didn't calculate them, so one may still be lower."]}, "run_times": {"this_property": ["r²SCAN relaxation in a fixed cell, 9 runs (28 atoms, 72 k-points): from 20 s (1 step) to 68 s (5 steps) on 16 vCPUs (Intel Xeon), summing to 7.2 min.", "r²SCAN single point with band energies, 3 runs (28 atoms, 18 k-points, bands at 42 k-points): 21 to 33 s each on 16 vCPUs (Intel Xeon), summing to 83 s.", "Together these used 2.3 vCPU-hours."]}}